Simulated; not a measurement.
{"material": "amorphous SiO₂/largely crystalline HfO₂ with an oxide layer of Tm, at 3.6×10¹⁴ cations/cm²", "family": "thinner and thicker dipole layers between amorphous silica and largely crystalline hafnia", "design": {"dopant": "Tm", "codopant": null, "share": 50, "cations": 4}, "added_cations_1e14_per_cm2": {"Tm": 3.63}, "method": "Learned potentials made this structure. NEP89 quenched the two films, and PET-MAD relaxed them, and then, with every mass set to 25 u, melted the middle of the stack at 5000 K, held it at 3200 K for 4.5 ps, cooled it to 1400 K in 9 ps and then to 100 K, and relaxed it. r²SCAN in our DFT code at 500 eV (PAW, Γ point, dipole correction) then relaxed it for up to 12 steps, towards 0.12 eV/Å. Atoms tagged 0 stayed where the potentials put them, and those tagged 2 moved as one body. The undoped stacks' and crystalline oxides' values were calculated beforehand in our DFT code, with the same PAW files. A threshold shift is the vacuum step of a blank, which is the same stack with a layer of HfO₂, less this stack's. The learned potential is poor for open 4f shells, so it melted Lu in place of Tm, and only the DFT relaxation tells the two apart. There Tm is trivalent, with its 4f electrons held in the core, so their levels are left out of the gap. The blank's layer has as many cations as this one. What HSE06 adds to the blank is taken from a blank with eight. No cell was tested for whether bonds still join the silica to the hafnia.", "check_against_measurements": "At this dose the method failed its check. With La, Al and Y, mean shifts from the blank were 0.165 V off, where predicting no shift gives 0.166, though the three came out in the measured order. From the stack with no layer, which wasn't the check's zero, they were 0.05 V off. The measured values were interpolated or scaled from other doses, and the other elements and quantities are unchecked at this one. No measured shift was compared for Tm.", "limits": "There is no silicon channel, gate metal or fixed charge, and the layer was put at the interface by hand. The potentials have no explicit long-range electrostatics. PET-MAD's energies favour large dipoles more than r²SCAN's do, so it probably exaggerates differences between layers. The slab's free faces can set its gap. The melt's height is fixed by an assumed volume for each oxide, which the added thickness mostly repeats.", "note": "This is one small glass. Its step scatters from glass to glass by 0.6 to 1.2 V, depending on the layer, so only the mean of many is a prediction. A state's shares are as our DFT code divides it among the atoms, and another division would give other shares.", "caution": "Some of these results are doubtful; see the notes after them.", "zero_of_the_shifts": "The blank only adds HfO₂ to HfO₂, which should shift nothing, yet its vacuum step lies 0.21 ± 0.05 V from that of the stack with no layer, for an unknown cause. So the zero of these shifts is unsure by about that much, and those from the blank were mostly more negative than the measured ones. This layer's mean shift is negative from the blank and positive from the stack with no layer, so the calculation doesn't show which way it moves a threshold.", "threshold_shift_of_all_cells_V": {"mean": -0.012, "standard_error": 0.068, "cells": 128, "mean_from_the_stack_with_no_layer": 0.201}, "r2SCAN": {"vacuum_step_hafnia_less_silica_eV": -2.555, "slab_gap_eV": 2.997, "highest_filled_state_shares": {"Si": 0.04, "O": 0.95, "Hf": 0.0, "Tm": 0.01}, "lowest_empty_state_shares": {"Si": 0.0, "O": 0.39, "Hf": 0.61, "Tm": 0.0}, "threshold_shift_V": 1.112, "largest_force_left_eV_per_angstrom": 0.197, "dopants": {"Tm": {"effective_coordination_number": 4.85, "oxygen_bond_angstrom": 2.18, "share_of_its_oxygens_on_Si": 0.65, "share_of_its_oxygens_on_Hf": 0.59}}, "Si_O_Si_bridges": 42, "oxygens_on_one_Si": 12, "O_O_bonds": 0}, "structure_from_the_learned_potentials": {"cell_angstrom": [10.5, 10.5, 28.0], "elements": "Si O O O O O O Si O Si O O Si O Si Si O O O O O O O Si O Si Si Si O Si O O Si O Si O O O Si Si O O O O O O Si Si O O O O O O Si Si O O O O O Si Si O O O O Si O Si O Si Hf O O Hf O O Hf Hf Hf O O Hf O O Hf O O O O O O Hf Hf O O Hf O O O O O O O O Hf O O Hf O O Hf Hf O O Hf O O O O O O Hf O Hf O O O Hf O O O Hf Hf Hf Hf O O O O O Hf Hf O O O O Tm Tm Tm Tm O O", "tags": "1110101010101110100110010101011000111110100101100001110011010011010000012111122211122211212122121112111211122212212212112221211112122121212122221111111111", "positions_angstrom": [[5.887, 7.604, 11.628], [0.26, 0.028, 11.802], [1.558, 8.444, 12.607], [4.388, 4.452, 6.311], [7.362, 8.239, 11.441], [7.135, 4.186, 6.244], [10.28, 5.323, 16.358], [8.097, 5.47, 6.619], [7.112, 2.298, 12.535], [2.338, 1.19, 6.055], [6.251, 1.537, 10.083], [5.652, 2.505, 7.688], [5.143, 6.184, 9.132], [8.378, 6.022, 10.644], [8.197, 2.221, 13.739], [0.326, 8.301, 8.68], [3.234, 6.979, 14.953], [5.387, 7.601, 8.288], [7.51, 8.94, 7.222], [4.068, 9.313, 13.603], [10.409, 7.263, 14.62], [2.685, 3.723, 8.023], [7.8, 0.941, 7.812], [0.33, 3.586, 10.459], [9.202, 10.196, 5.666], [5.834, 2.013, 11.598], [0.176, 9.542, 5.998], [0.452, 7.324, 13.049], [9.549, 5.746, 5.918], [0.276, 0.87, 13.228], [5.731, 6.341, 10.665], [5.148, 8.707, 6.026], [6.307, 1.23, 8.46], [0.181, 9.492, 7.612], [8.73, 7.572, 10.873], [2.198, 5.732, 17.003], [9.388, 8.169, 9.517], [2.818, 10.297, 11.368], [9.112, 4.994, 9.655], [5.132, 10.328, 6.283], [8.3, 3.55, 14.675], [1.743, 5.409, 6.083], [5.978, 4.854, 8.524], [9.648, 2.025, 13.055], [0.517, 6.892, 7.89], [3.41, 2.26, 9.864], [1.415, 9.484, 11.358], [0.481, 6.482, 6.316], [0.49, 7.967, 5.53], [2.345, 2.781, 5.597], [3.814, 0.568, 5.737], [4.922, 8.821, 11.171], [1.314, 8.766, 9.894], [1.496, 3.666, 11.554], [2.765, 4.144, 6.453], [6.256, 7.944, 6.958], [9.148, 3.525, 10.433], [5.043, 0.761, 12.385], [8.501, 5.274, 8.194], [4.766, 3.204, 11.973], [6.557, 0.323, 5.62], [7.849, 10.387, 6.551], [4.181, 9.905, 12.077], [1.19, 5.919, 12.908], [1.267, 0.123, 5.425], [0.778, 2.453, 9.399], [5.297, 0.058, 7.908], [2.272, 2.344, 8.768], [1.971, 1.234, 7.638], [5.749, 4.013, 7.134], [7.004, 6.656, 6.339], [4.433, 7.859, 14.283], [10.193, 2.188, 22.139], [7.399, 0.453, 18.987], [2.118, 3.93, 18.871], [8.617, 3.78, 16.632], [2.629, 9.217, 17.001], [3.795, 3.937, 22.566], [2.353, 7.436, 21.044], [4.944, 5.685, 22.132], [0.587, 2.105, 18.364], [7.578, 7.461, 18.941], [5.169, 8.333, 15.659], [10.191, 5.688, 22.148], [6.193, 5.686, 20.547], [6.235, 0.435, 22.514], [6.274, 2.067, 18.44], [2.165, 0.423, 18.9], [9.044, 7.439, 22.575], [2.251, 7.451, 18.865], [9.047, 0.444, 22.574], [0.253, 5.091, 9.722], [9.044, 3.936, 22.57], [4.942, 9.183, 22.138], [0.949, 9.115, 18.344], [0.943, 9.181, 20.563], [10.328, 10.488, 14.516], [3.286, 3.902, 17.125], [3.025, 3.921, 15.107], [0.986, 3.939, 22.512], [5.155, 7.684, 18.294], [10.187, 0.297, 18.259], [7.124, 3.966, 18.84], [3.471, 9.184, 20.75], [7.698, 9.364, 16.624], [10.211, 7.229, 18.269], [6.612, 9.161, 18.395], [8.722, 2.189, 20.75], [0.987, 0.438, 22.512], [7.608, 7.438, 21.041], [7.793, 0.88, 14.668], [3.795, 7.436, 22.565], [10.194, 9.187, 22.15], [0.717, 5.498, 18.44], [8.721, 9.19, 20.763], [3.467, 5.686, 20.749], [3.372, 0.653, 17.167], [0.95, 2.187, 20.557], [7.166, 2.375, 16.778], [2.016, 2.158, 16.92], [0.941, 5.691, 20.561], [3.474, 2.185, 20.756], [6.236, 3.943, 22.513], [3.565, 7.358, 17.13], [3.796, 0.434, 22.569], [6.404, 5.862, 18.361], [5.323, 0.046, 17.522], [10.353, 8.968, 16.612], [9.86, 2.15, 16.595], [7.609, 0.439, 21.046], [4.378, 2.411, 17.964], [8.72, 5.689, 20.76], [6.235, 7.432, 22.508], [9.385, 7.169, 16.401], [7.606, 3.939, 21.041], [9.331, 0.202, 16.183], [4.942, 2.186, 22.145], [4.73, 5.335, 17.362], [6.196, 2.192, 20.562], [9.988, 3.875, 18.475], [0.985, 7.438, 22.522], [6.196, 9.182, 20.556], [2.357, 3.936, 21.04], [2.358, 0.435, 21.042], [5.424, 7.182, 13.16], [1.732, 1.458, 13.512], [4.233, 1.101, 15.348], [9.706, 7.695, 12.126], [1.534, 5.472, 14.866], [3.342, 4.185, 10.695], [5.992, 10.389, 15.382], [3.492, 2.322, 13.75], [7.763, 5.827, 16.822], [3.63, 5.811, 9.397]]}, "structure_after_r2SCAN": {"cell_angstrom": [10.5, 10.5, 28.0], "elements": "Si O O O O O O Si O Si O O Si O Si Si O O O O O O O Si O Si Si Si O Si O O Si O Si O O O Si Si O O O O O O Si Si O O O O O O Si Si O O O O O Si Si O O O O Si O Si O Si Hf O O Hf O O Hf Hf Hf O O Hf O O Hf O O O O O O Hf Hf O O Hf O O O O O O O O Hf O O Hf O O Hf Hf O O Hf O O O O O O Hf O Hf O O O Hf O O O Hf Hf Hf Hf O O O O O Hf Hf O O O O Tm Tm Tm Tm O O", "tags": "1110101010101110100110010101011000111110100101100001110011010011010000012111122211122211212122121112111211122212212212112221211112122121212122221111111111", "positions_angstrom": [[6.378, 7.531, 11.565], [0.746, -0.047, 11.637], [2.12, 8.378, 12.392], [4.388, 4.452, 6.311], [7.896, 8.055, 11.831], [7.135, 4.186, 6.244], [11.008, 5.108, 16.183], [8.097, 5.47, 6.619], [7.372, 2.366, 12.488], [2.338, 1.19, 6.055], [6.379, 1.558, 10.054], [5.652, 2.505, 7.688], [5.254, 6.196, 9.172], [8.674, 5.925, 10.699], [8.584, 2.131, 13.549], [0.326, 8.301, 8.68], [3.708, 6.853, 14.807], [5.387, 7.601, 8.288], [7.51, 8.94, 7.222], [4.536, 9.176, 13.428], [11.203, 6.974, 14.396], [2.685, 3.723, 8.023], [7.8, 0.941, 7.812], [0.267, 3.411, 10.401], [9.202, 10.196, 5.666], [6.084, 2.071, 11.555], [0.176, 9.542, 5.998], [1.225, 7.107, 12.817], [9.549, 5.746, 5.918], [0.696, 0.856, 13.003], [6.223, 6.417, 10.467], [5.148, 8.707, 6.026], [6.307, 1.23, 8.46], [0.181, 9.492, 7.612], [9.142, 7.413, 10.998], [2.967, 5.478, 16.756], [9.504, 8.197, 9.636], [3.322, 10.142, 11.106], [9.182, 4.899, 9.58], [5.132, 10.328, 6.283], [8.793, 3.358, 14.611], [1.743, 5.409, 6.083], [5.978, 4.854, 8.524], [9.966, 1.896, 12.749], [0.517, 6.892, 7.89], [3.344, 2.348, 9.939], [1.868, 9.408, 11.146], [0.481, 6.482, 6.316], [0.49, 7.967, 5.53], [2.345, 2.781, 5.597], [3.814, 0.568, 5.737], [5.598, 8.864, 11.073], [1.522, 8.69, 9.74], [1.275, 3.591, 11.608], [2.765, 4.144, 6.453], [6.256, 7.944, 6.958], [9.093, 3.42, 10.315], [5.399, 0.73, 12.325], [8.501, 5.274, 8.194], [4.95, 3.171, 11.95], [6.557, 0.323, 5.62], [7.849, 10.387, 6.551], [4.654, 9.826, 11.913], [2.188, 5.819, 12.644], [1.267, 0.123, 5.425], [0.767, 2.273, 9.395], [5.297, 0.058, 7.908], [2.272, 2.344, 8.768], [1.971, 1.234, 7.638], [5.749, 4.013, 7.134], [7.004, 6.656, 6.339], [4.865, 7.708, 14.084], [11.085, 1.956, 21.854], [8.269, 0.15, 18.744], [2.97, 3.708, 18.604], [9.444, 3.591, 16.485], [3.39, 9.023, 16.778], [4.687, 3.705, 22.28], [3.244, 7.204, 20.759], [5.835, 5.454, 21.846], [1.47, 1.948, 18.081], [8.438, 7.234, 18.659], [5.742, 8.078, 15.414], [11.083, 5.456, 21.862], [7.085, 5.454, 20.262], [7.127, 0.203, 22.228], [7.171, 1.774, 18.168], [2.999, 0.237, 18.656], [9.935, 7.207, 22.289], [3.079, 7.223, 18.606], [9.938, 0.212, 22.288], [0.315, 4.873, 9.556], [9.936, 3.704, 22.284], [5.834, 8.951, 21.852], [1.725, 8.949, 18.041], [1.834, 8.949, 20.277], [10.804, 10.461, 14.307], [4.136, 3.709, 16.867], [3.816, 3.777, 14.889], [1.878, 3.707, 22.227], [5.981, 7.466, 18.026], [11.018, 0.19, 17.998], [7.972, 3.725, 18.38], [4.362, 8.952, 20.465], [8.416, 9.079, 16.302], [11.074, 7.068, 17.973], [7.437, 8.911, 18.113], [9.614, 1.957, 20.465], [1.878, 0.206, 22.227], [8.5, 7.206, 20.755], [8.262, 0.75, 14.39], [4.687, 7.204, 22.279], [11.086, 8.955, 21.864], [1.527, 5.305, 18.19], [9.613, 8.958, 20.478], [4.359, 5.454, 20.463], [4.223, 0.426, 16.972], [1.841, 1.955, 20.271], [8.441, 1.747, 16.722], [2.926, 1.949, 16.656], [1.833, 5.459, 20.275], [4.366, 1.953, 20.47], [7.128, 3.711, 22.227], [4.326, 7.12, 16.905], [4.687, 0.202, 22.283], [7.214, 5.674, 18.051], [6.168, -0.153, 17.3], [11.022, 8.877, 16.374], [10.856, 2.112, 16.276], [8.501, 0.207, 20.76], [5.332, 2.254, 17.606], [9.612, 5.457, 20.474], [7.127, 7.2, 22.223], [10.134, 7.055, 16.156], [8.498, 3.707, 20.755], [9.967, 0.195, 16.034], [5.834, 1.954, 21.859], [5.524, 5.186, 17.07], [7.088, 1.96, 20.276], [10.818, 3.673, 18.329], [1.877, 7.206, 22.237], [7.088, 8.95, 20.27], [3.249, 3.704, 20.754], [3.25, 0.203, 20.756], [5.741, 6.957, 12.962], [2.119, 1.505, 13.335], [4.955, 0.784, 15.142], [10.384, 7.309, 11.988], [2.2, 5.207, 14.667], [3.21, 4.243, 10.932], [6.684, 10.05, 15.064], [4.016, 2.033, 13.678], [8.539, 5.687, 16.542], [3.802, 5.859, 9.72]]}, "notes_on_the_results": {"known_limit": "Where our DFT code holds a lanthanide's 4f shell in the core, it uses pslibrary's PAW files with an added f projector. That projector was set by agreement with VASP, so a repeat in VASP isn't wholly independent. "}, "run_times": ["melt and quench of 2 cells with the learned potential PET-MAD, 64 runs (154 atoms): 1,906 to 5,126 s each on 4 vCPUs (AMD EPYC, Intel Xeon).", "r²SCAN relaxation in our DFT code, 128 runs (154 atoms): 114 to 823 s each on 16 vCPUs (AMD EPYC, Intel Xeon).", "HSE06 single point in our DFT code, 4 runs (154 atoms): 477 to 564 s each on 16 vCPUs (AMD EPYC)."]}